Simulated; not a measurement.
{"formula": "BaCuScSe3", "space_group": "Cmcm", "property": "core-level shift in X-ray photoemission", "of": {"line": "Se 3d", "reference": "2H-NbSe₂, in space group 194"}, "method": {"name": "r²SCAN without spin–orbit coupling, with a core electron taken out of one atom in a supercell of 36 atoms, and the valence electrons relaxed (ΔSCF). Our own script subtracts the reference crystal's result", "program": "VASP 6.6.1, with our DFT code and pydefect 0.10.1 for a charged supercell's images", "known_error": "In our tests on 31 lines of mostly covalent crystals with a gap and no oxygen or halogen, it missed the measured shifts by 0.3 eV on average, usually too high, and by about 0.9 in diamond, AlN and ZnS, while in ionic oxides most shifts were about 1 eV too high."}, "notes": ["The hole leaves the supercell charged. The screening part includes a correction of +0.28 eV for its periodic images, with the electrons' permittivity of 6.7 to 8.4 that our DFT code gives in r²SCAN.", "Counted from the valence band's top, as the known error's measurements of such crystals are too, a shift tells as much of that top as of the atom's charge. Counted from the Fermi level, as most spectra are, the line would lie higher by up to that top's real distance from the conduction band. The top is r²SCAN's, whose error differs between kinds of state, so a small shift between two crystals with unlike tops may be the functional's.", "The sites of Se are numbered as the structure lists them, and a value without a site is the mean over its atoms.", "A positive shift is a higher binding energy than the reference's. The initial-state part is from the level's depth in the ground state, and the screening part is positive where the hole is screened less well than in the reference. Satellites, vibrations and surfaces are left out.", "The level's depth is from the crystal's own cell, and the screening part from two runs of the supercell with the same settings, with the hole and without. There the hole's atom is a species of its own, and the others may have softer PAW files.", "The reference was calculated at its measured structure.", "The remaining notes are on the crystal's structure and ground state.", "r²SCAN puts Cu's and Ag's filled d levels too high, so such a compound's gap is typically 0.6 to 1.1 eV too narrow, and can close."], "structure": {"cell": {"a": 4.061, "b": 13.928, "c": 10.247}, "sites": [["Ba", "4c", 0, 0.2525, 0.25], ["Cu", "4c", 0, 0.5329, 0.25], ["Sc", "4a", 0, 0, 0], ["Se", "4c", 0, 0.9345, 0.25], ["Se", "8f", 0, 0.3709, 0.5532]], "relaxed_in": "r²SCAN", "starting_structure": "a calculated one, made by putting other elements into a structure from the Materials Project or the Crystallography Open Database and relaxing it with the learned potential PET-OMat"}, "values": {"binding_energy_from_the_valence_band_top_eV": 53.7, "binding_energy_shift_eV": 0.6, "initial_state_part_eV": -0.1, "screening_part_eV": 0.7, "binding_energy_from_the_valence_band_top_by_site_eV": {"Se1": 53.88, "Se2": 53.61}, "binding_energy_shift_by_site_eV": {"Se1": 0.78, "Se2": 0.51}, "initial_state_part_by_site_eV": {"Se1": 0.09, "Se2": -0.19}, "screening_part_by_site_eV": {"Se1": 0.7, "Se2": 0.7}, "counted_from": "the valence band's top", "reference_counted_from": "the Fermi level"}, "ground_state": {"method": "r²SCAN", "program": "our DFT code", "energy_above_hull_meV_per_atom": 0, "magnetic_order": "none"}, "run_times": {"this_property": ["Our DFT code, r²SCAN DFPT permittivity and Born charges with their ground state (12 atoms, 120 k-points, further k-points of its own for the field's response): 53 s on 16 vCPUs (AMD EPYC).", "pydefect, image-charge correction: 3 s on 4 vCPUs (AMD EPYC).", "Its runs, timed or not, include those on its reference."]}}